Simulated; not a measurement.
{"material": "amorphous Al₆₂Y₃₈ oxide", "nominal_atomic_percent": {"Al": 24.8, "O": 60.0, "Y": 15.2}, "how_its_cells_were_made": "The learned potential PET-MAD-S 1.6 cooled 6 melts of about 100 atoms (starting temperature 3200 to 4100 K) at 70 to 91 K/ps, with its pressure corrected to DFT's, to 45% of their starting temperature, and then to 300 K in a few ps. VASP, in r²SCAN+rVV10 without spin, then relaxed each glass's atoms and volume at 0 K. Springs kept the hot anions from pairing. So fast a quench leaves more disorder than a real glass has, and the composition may really crystallise or unmix.", "cell": "Number 1 of 6. One cell's values scatter about the glass's.", "atoms_in_the_cell": {"Al": 25, "O": 60, "Y": 15}, "structure": {"method": "A learned potential's quench, last relaxed in r²SCAN+rVV10 by our DFT code.", "cubic_cell_side_angstrom": 10.621, "positions_angstrom": {"Al": [[4.93, 7.38, 10.12], [0.79, 6.7, 2.96], [4.72, 2.78, 2.29], [4.74, 7.69, 6.84], [9.3, 5.4, 0.77], [5.99, 4.54, 6.66], [2.45, 6.91, 9.06], [6.13, 4.9, 1.02], [2.87, 4.54, 7.03], [0.58, 7.51, 0.24], [7.31, 5.85, 9.13], [6.84, 3.39, 3.89], [9.46, 9.9, 0.81], [1.82, 9.64, 2.32], [7.3, 9.51, 6.01], [4.34, 10.17, 1.25], [9.51, 9.21, 3.9], [6.85, 0.59, 1.15], [9.26, 1.55, 3.3], [5.47, 6.08, 4.43], [1.77, 1.9, 2.49], [1.23, 0.57, 0.03], [1.55, 1.99, 7.59], [2.84, 4.72, 3.75], [5.39, 9.35, 3.69]], "O": [[6.91, 1.52, 10.13], [6.18, 9.89, 2.22], [2.77, 1.19, 6.51], [3.82, 9.2, 2.74], [8.41, 8.5, 5.09], [5.77, 7.63, 3.77], [9.5, 4.44, 6.32], [4.46, 5.23, 3.32], [2.4, 6.69, 4.03], [1.64, 5.11, 2.44], [10.08, 0.39, 10.03], [0.37, 10.44, 1.59], [3.46, 8.67, 6.17], [0.66, 8.86, 3.96], [6.3, 8.49, 7.03], [1.82, 3.62, 8.19], [7.74, 5.67, 1.48], [2.22, 6.12, 7.46], [10.19, 3.92, 0.62], [3.03, 3.05, 2.94], [1.61, 2.15, 0.76], [10.4, 6.19, 4.38], [8.9, 9.0, 2.32], [7.17, 5.59, 7.43], [9.43, 2.97, 8.5], [6.42, 4.52, 9.9], [0.98, 9.57, 6.81], [0.3, 2.05, 6.3], [1.65, 7.92, 1.69], [1.74, 0.88, 8.94], [5.36, 2.42, 4.06], [9.47, 0.26, 4.47], [8.4, 1.22, 1.82], [5.48, 6.6, 1.1], [8.95, 5.74, 9.68], [10.28, 6.59, 1.56], [8.14, 10.44, 7.3], [0.26, 2.26, 3.31], [2.66, 10.3, 0.72], [4.46, 3.85, 7.43], [9.78, 8.44, 10.41], [5.02, 1.24, 1.28], [7.71, 9.88, 0.19], [8.46, 2.81, 4.25], [6.41, 3.55, 2.16], [6.75, 4.93, 4.84], [3.4, 6.46, 10.51], [6.67, 7.42, 9.61], [4.92, 0.6, 8.22], [10.08, 7.15, 7.25], [4.34, 3.79, 0.71], [4.87, 6.08, 6.09], [5.99, 10.31, 5.06], [4.97, 9.13, 10.58], [1.04, 6.01, 9.91], [2.26, 4.26, 5.37], [1.55, 8.44, 9.31], [2.27, 0.46, 3.33], [4.11, 7.7, 8.5], [6.62, 2.84, 6.62]], "Y": [[0.09, 3.98, 4.69], [10.12, 9.15, 8.33], [6.51, 9.87, 8.95], [8.71, 2.16, 6.7], [1.44, 7.57, 5.82], [7.31, 7.92, 1.31], [10.43, 4.97, 8.29], [1.98, 4.28, 0.46], [9.04, 2.29, 10.43], [8.61, 6.38, 5.83], [4.92, 1.49, 6.04], [5.19, 2.66, 9.54], [3.65, 7.04, 2.17], [2.97, 9.9, 8.06], [1.1, 0.35, 5.14]]}}, "density": {"method": "The volume that VASP's r²SCAN+rVV10 gave after the learned potential's quench.", "known_error": "It was 4% from the measured density (root mean square) in 45 oxide glasses and dense films.", "g_per_cm3": 4.11}, "thermal_conductivity": {"method": "Calculated by the harmonic theory of Allen and Feldman, in r²SCAN+rVV10 without spin, by our plane-wave PAW DFT code. That relaxed the cell's atoms again at its volume, to 0.003 eV/Å, and found its force constants by perturbation theory, at 500 eV and Γ. They were interpolated to 4×4×4 wavevectors, with the long-ranged forces of the Born charges. A mode's diffusivity sums its couplings to the others by the heat flux, and we gave that sum's delta function a Gaussian's standard deviation of 1.3 meV, which is four spacings of the lower half of the modes. The modes have Bose–Einstein statistics, and the structure is frozen at every temperature. Anharmonicity, the long free paths of sound waves, any electrons' heat and a film's interfaces are left out.", "known_error": "It usually reads low, and it failed its check on films. For about 55 bulk oxide glasses at room temperature, it gave a median 0.8 of the measured value, and 0.65 to 1.1 for eight in ten. About a quarter of those were measured as diffusivities, which we multiplied by our own heat capacities. For 19 oxide and nitride films the median was 0.8 too, but that range was 0.5 to 1.6, and it predicted the changes between one laboratory's films no better than assuming none. In–Zn and In–Ga–Zn oxides read 0.45 to 0.75, and no oxide of Hf or Zr could be checked. Other temperatures are nearly unchecked, and the cold values can be much lower still, as Si₃N₄'s was at 100 K.", "at_300_k_w_per_m_k": 1.1, "along_x_y_and_z_at_300_k_w_per_m_k": [1.13, 1.1, 1.06], "by_temperature_w_per_m_k": {"100 K": 0.482, "150 K": 0.709, "200 K": 0.881, "250 K": 1.01, "300 K": 1.1, "400 K": 1.22, "500 K": 1.28, "600 K": 1.32}}, "dielectric_response": {"method": "Perturbation theory in r²SCAN+rVV10 by our DFT code, on a shifted 2×2×2 mesh, with the ions' part from the harmonic modes at Γ. One soft mode can dominate that part in a cell.", "known_error": "These weren't themselves checked against measurements. In 356 oxide cells both constants were a median 2% above those of a method in VASP, whose static constant erred by about 25% against measured oxides. That one was 1.6 to 1.8 times too high for five of nine films with much La or Zr, and only 0.4 to 0.6 of the four highest measured constants, those of Nb₂O₅, SrTa₂O₆, LaLuO₃ and a bismuth borate.", "electronic_dielectric_constant": 3.29, "static_dielectric_constant": 14.8, "mean_born_charges_e": {"Al": 2.76, "O": -2.06, "Y": 3.65}}, "run_times": ["r²SCAN+rVV10 relaxation, perturbation theory with a field and Allen–Feldman sums in our DFT code (100 atoms): 418 s on 16 vCPUs (AMD EPYC)."]}